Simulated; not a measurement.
{"material": "amorphous Sn₁₃Se₈₇", "nominal_atomic_percent": {"Se": 87.0, "Sn": 13.0}, "how_its_cells_were_made": "A learned potential (a NEP) cooled 6 melts of about 100 atoms (starting temperature 1200 K) at 0.7 K/ps, under 0.3 GPa, and another, PET-MAD, annealed them. VASP, in r²SCAN+rVV10 without spin, then relaxed each glass's atoms and volume at 0 K. The melts were cooled under a load, which was chosen to bring six trial glasses near their measured densities. So fast a quench leaves more disorder than a real glass has, and the composition may really crystallise or unmix.", "cells": 6, "density": {"method": "The volume that VASP's r²SCAN+rVV10 gave after the learned potential's quench.", "known_error": "It was about 4% under the measured density in 32 chalcogenide glasses and films.", "g_per_cm3": 4.48}, "thermal_conductivity": {"method": "Calculated by the harmonic theory of Allen and Feldman, in r²SCAN+rVV10 without spin, by our plane-wave PAW DFT code. That relaxed each cell's atoms again at its volume, to 0.003 eV/Å, and found its force constants by perturbation theory, at 300 eV and Γ. They were interpolated to 4×4×4 wavevectors, with the long-ranged forces of the Born charges. A mode's diffusivity sums its couplings to the others by the heat flux, and we gave that sum's delta function a Gaussian's standard deviation of 0.32 to 0.34 meV, which is four spacings of the lower half of the modes. The modes have Bose–Einstein statistics, and the structure is frozen at every temperature. Anharmonicity, the long free paths of sound waves, any electrons' heat and a film's interfaces are left out.", "known_error": "It usually reads low, and it failed its check on changes. For about 35 chalcogenide glasses and films at room temperature, it gave a median of about 0.75 of the measured value, and 0.6 to 1.15 for eight in ten. Most bulk selenides read about 0.7, as did Ge₂Sb₂Te₅, the best-measured film, while one laboratory's films and two Te-rich glasses mostly read high. It followed the changes among bulk Ge–Ga–Se glasses, but among like tellurides it did worse than assuming none. Other temperatures are unchecked, and many such glasses soften or crystallise below 600 K.", "numerical_tests": "In tests on about ten chalcogenide cells, another k-point moved the value at 300 K by up to 4%, and the recommended 500 eV by about 1% at most. Leaving out the Born charges' forces lowered it by 2 to 6%. VASP's force constants, with our own sum, gave 7% more in one cell. Twice the atoms moved GeSe₂'s by −1 ± 3%.", "cautions": ["Some of these results are doubtful; see the notes after them."], "at_300_k_w_per_m_k": 0.129, "its_standard_error_over_the_cells": 0.002, "by_cell_at_300_k_w_per_m_k": {"1": 0.132, "2": 0.122, "3": 0.132, "4": 0.124, "5": 0.134, "6": 0.13}, "thermal_diffusivity_at_300_k_mm2_per_s": 0.102, "by_temperature_w_per_m_k": {"100 K": 0.119, "150 K": 0.125, "200 K": 0.127, "250 K": 0.128, "300 K": 0.129, "400 K": 0.13, "500 K": 0.13, "600 K": 0.13}, "notes_on_the_results": {"cautions": ["In cell 1, some interpolated modes away from Γ are imaginary, and are left out."]}}, "minimum_thermal_conductivity": {"method": "Cahill and Pohl's formula, for comparison, with the speeds of sound from Voigt's averages of VASP's r²SCAN+rVV10 elastic constants. For those a learned potential proposed how the ions follow a strain.", "known_error": "It reads high. For about 35 chalcogenides, the value at 300 K was a median 1.3 times the measured one, and 1.1 to 2.1 for eight in ten. Such cells' Young's moduli average about 14% under the measured ones, so the speeds are probably a little low.", "longitudinal_and_transverse_speeds_km_per_s": [2.06, 1.1], "at_300_k_w_per_m_k": 0.24, "at_high_temperature_w_per_m_k": 0.24}, "thermodynamics": {"method": "Our harmonic sums over the same r²SCAN+rVV10 modes of our DFT code, at constant volume.", "known_error": "They weren't checked against measurements. They leave out anharmonicity, expansion, the glass transition and the configurational entropy.", "heat_capacity_j_per_g_k": {"100 K": 0.217, "150 K": 0.252, "200 K": 0.269, "250 K": 0.278, "300 K": 0.283, "400 K": 0.289, "500 K": 0.292, "600 K": 0.293}, "vibrational_entropy_at_300_k_j_per_k_and_mole_of_atoms": 44.3, "zero_point_energy_mev_per_atom": 24.0}, "vibrations": {"method": "Our sums over the same harmonic r²SCAN+rVV10 modes and Allen–Feldman diffusivities of our DFT code, with the cells pooled. A participation ratio is 1 where all atoms share a mode's energy equally.", "known_error": "They weren't checked against measurements. In four cells of various glasses, VASP's wavenumbers agreed within about 5 cm⁻¹ (root mean square). So small a cell describes the lowest band poorly, and overstates a localised mode's participation ratio.", "columns": ["per cent of the modes", "their mean diffusivity in mm²/s", "per cent of the conductivity at 300 K", "their mean participation ratio at Γ", "per cent of the infrared intensity at Γ, by the Born charges of every cell"], "by_wavenumber_per_cm": {"0 to 20": [3.6, 0.383, 14.3, 0.41, 0.4], "20 to 40": [11.2, 0.237, 27.2, 0.51, 1.2], "40 to 60": [12.8, 0.171, 22.4, 0.48, 3.3], "60 to 80": [11.9, 0.124, 15.1, 0.44, 5.2], "80 to 100": [10.3, 0.092, 9.6, 0.39, 6.1], "100 to 120": [8.4, 0.052, 4.4, 0.27, 4.5], "120 to 140": [3.8, 0.019, 0.7, 0.12, 1.7], "140 to 160": [0.9, 0.004, 0.0, 0.05, 1.0], "160 to 180": [3.3, 0.007, 0.2, 0.08, 3.7], "180 to 200": [2.2, 0.008, 0.2, 0.07, 8.8], "200 to 220": [6.8, 0.026, 1.7, 0.15, 28.4], "220 to 240": [8.6, 0.029, 2.3, 0.19, 21.7], "240 to 260": [8.6, 0.017, 1.3, 0.13, 9.8], "260 to 280": [7.3, 0.007, 0.5, 0.07, 4.0], "280 to 300": [0.3, 0.0, 0.0, 0.02, 0.2], "300 to 320": [0.1, 0.0, 0.0, 0.02, 0.0]}}, "dielectric_response": {"method": "Perturbation theory in r²SCAN+rVV10 by our DFT code, on one shifted k-point, with the ions' part from the harmonic modes at Γ. One soft mode can dominate that part in a cell, so these are medians over every cell.", "known_error": "These weren't checked against measurements, and defect levels in a quenched cell's gap can inflate them. In 99 chalcogenide cells the electronic constant was a median 6% above that of a method in VASP, and the static one 9%. In cells 3 and 5, the program warned that the k-points may be too few for this response.", "electronic_dielectric_constant": 7.89, "static_dielectric_constant": 10.9, "mean_born_charges_e": {"Se": -0.43, "Sn": 2.86}}, "run_times": ["r²SCAN+rVV10 relaxation, perturbation theory with a field and Allen–Feldman sums in our DFT code, 6 runs (100 atoms): 1,090 to 1,253 s each on 16 vCPUs (AMD EPYC)."]}